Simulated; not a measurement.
{"formula": "AgSeS2O8", "space_group": "C2/m", "property": "phonon spectrum", "method": {"name": "harmonic phonons by finite displacements in r²SCAN+rVV10", "program": "Our DFT code for the forces and phonopy 4.13 for the dynamical matrices, with our own scripts for the force constants, their interpolation and the sums", "known_error": "In our tests of r²SCAN, 11 of 136 crystals with a measured structure had an imaginary mode, and in 7 crystals whose lowest mode was at 20i to 73i cm⁻¹, VASP's lay within 9 cm⁻¹ of it. Those tests had phonopy's usual interpolation, and not this one, which hasn't been tested against measurement. It's least sure for the softest sound waves, which it can make too stiff or too soft, above all in layers, chains or molecules."}, "notes": ["The force constants are from frozen waves at 8 distinct wavevectors, on a superlattice that is at least 10 Å across.", "Its magnetic state has less symmetry than its space group, as has any distortion that comes with it, which can split modes, and where it makes two kinds of one named point, the softer is listed.", "The LO–TO splitting is from Born charges and ε∞ found by perturbation theory in our DFT code with PBEsol, on the crystal as relaxed in PBEsol, so the longitudinal modes and the highest frequency are less sure than the rest.", "The zone's boundary is listed only where a wave doubles the cell.", "A negative frequency is an imaginary one.", "Wavevectors q are in the reciprocal axes of the conventional cell.", "The remaining notes are on the crystal's structure and ground state.", "Where the moments lie on non-metals, the gap in r²SCAN+rVV10 can be far narrower than a hybrid functional's.", "r²SCAN+rVV10 can choose the wrong magnetic order, or give one to a crystal that really has none."], "caution": "Some of these results are doubtful; see the notes after them.", "structure": {"cell": {"a": 8.766, "b": 5.104, "c": 7.324, "beta": 100.25}, "sites": [["Ag", "2a", 0, 0, 0], ["Se", "2c", 0, 0, 0.5], ["S", "4i", 0.3748, 0, 0.263], ["O", "4i", 0.2907, 0, 0.0751], ["O", "4i", 0.2886, 0, 0.4125], ["O", "8j", 0.0148, 0.2608, 0.7162]], "relaxed_in": "r²SCAN+rVV10", "starting_structure": "a calculated one from the Alexandria database"}, "values": {"has_imaginary_modes": true, "most_imaginary_frequency_cm-1": -185, "most_imaginary_at": "q = (1, 0, 1/2)", "highest_frequency_cm-1": 1327, "optical_frequencies_at_gamma_cm-1": [-180, 51, 53, 58, 101, 102, 111, 116, 128, 160, 162, 164, 240, 245, 253, 394, 403, 423, 460, 548, 557, 566, 569, 612, 621, 752, 811, 822, 890, 1126, 1145, 1281, 1327], "frequencies_at_zone_boundary_cm-1": {"q = (1, 0, 1/2)": [-185, -27, 43, 47, 55, 79, 91, 103, 105, 108, 129, 141, 155, 156, 174, 214, 236, 238, 394, 397, 421, 462, 548, 560, 569, 571, 618, 628, 752, 818, 838, 900, 1144, 1171, 1301, 1314], "q = (1/2, 1/2, 0)": [-173, 9, 35, 54, 67, 71, 90, 92, 105, 122, 134, 140, 156, 182, 196, 216, 219, 275, 386, 397, 432, 493, 548, 567, 570, 576, 609, 613, 780, 832, 858, 946, 1129, 1150, 1303, 1303], "q = (1/2, 1/2, 1/2)": [-169, -2, 26, 58, 58, 79, 94, 96, 102, 107, 131, 138, 157, 191, 205, 208, 210, 276, 385, 398, 436, 493, 547, 568, 572, 573, 604, 615, 780, 835, 860, 931, 1132, 1144, 1302, 1309], "q = (0, 0, 1/2)": [-157, 24, 34, 39, 57, 60, 81, 98, 110, 114, 117, 130, 141, 171, 176, 198, 244, 304, 399, 400, 429, 461, 551, 555, 566, 571, 621, 633, 748, 814, 839, 890, 1131, 1143, 1318, 1326], "q = (1, 0, 0)": [-153, -42, 28, 40, 55, 78, 82, 91, 105, 113, 139, 153, 154, 172, 181, 195, 220, 236, 394, 397, 435, 453, 553, 556, 568, 572, 622, 622, 756, 814, 851, 896, 1159, 1165, 1294, 1314]}, "dispersion_cm-1": {"(ζ, 0, 0)": {"ζ = 0": [-180, 0, 0, 0, 51, 53, 58, 102, 110, 111, 128, 152, 160, 162, 164, 240, 245, 264, 394, 405, 423, 460, 549, 557, 566, 569, 612, 621, 752, 811, 853, 890, 1145, 1155, 1284, 1327], "ζ = 1/2*": [-158, -27, 17, 18, 49, 66, 82, 93, 104, 119, 140, 151, 160, 160, 168, 219, 233, 252, 393, 401, 429, 457, 550, 553, 568, 573, 617, 623, 757, 810, 851, 894, 1150, 1161, 1290, 1320], "ζ = 1": [-153, -42, 28, 40, 55, 78, 82, 91, 105, 113, 139, 153, 154, 172, 181, 195, 220, 236, 394, 397, 435, 453, 553, 556, 568, 572, 622, 622, 756, 814, 851, 896, 1159, 1165, 1294, 1314]}, "(0, ζ, 0)": {"ζ = 0": [0, 0, 0, 51, 53, 58, 88, 101, 107, 111, 116, 128, 160, 162, 240, 245, 253, 287, 394, 403, 439, 460, 548, 557, 566, 569, 612, 621, 811, 822, 890, 910, 1126, 1145, 1281, 1327], "ζ = 1/2*": [-164, -24, 47, 67, 68, 74, 97, 101, 103, 126, 135, 135, 145, 182, 200, 212, 216, 276, 388, 397, 433, 493, 547, 566, 568, 574, 610, 612, 783, 828, 862, 961, 1136, 1139, 1300, 1305], "ζ = 1": [-153, -42, 28, 40, 55, 78, 82, 91, 105, 113, 139, 153, 154, 172, 181, 195, 220, 236, 394, 397, 435, 453, 553, 556, 568, 572, 622, 622, 756, 814, 851, 896, 1159, 1165, 1294, 1314]}, "(0, 0, ζ)": {"ζ = 0": [-180, 0, 0, 0, 51, 53, 59, 102, 111, 116, 121, 128, 160, 162, 164, 240, 245, 282, 394, 404, 423, 460, 550, 557, 566, 569, 621, 621, 752, 811, 832, 890, 1128, 1145, 1304, 1327], "ζ = 1/4*": [-166, 16, 31, 33, 46, 50, 76, 94, 113, 115, 120, 128, 154, 163, 169, 221, 243, 294, 395, 403, 426, 460, 551, 556, 566, 571, 620, 628, 750, 812, 835, 890, 1130, 1144, 1310, 1327], "ζ = 1/2": [-157, 24, 34, 39, 57, 60, 81, 98, 110, 114, 117, 130, 141, 171, 176, 198, 244, 304, 399, 400, 429, 461, 551, 555, 566, 571, 621, 633, 748, 814, 839, 890, 1131, 1143, 1318, 1326]}}, "density_of_states": {"bin_width_cm-1": 100, "percent_of_modes": [17, 20, 8, 5, 6, 11, 6, 3, 6, 2, 0, 6, 1, 4], "percent_imaginary": 4.2}, "mean_frequency_cm-1": null, "zero_point_energy_meV_per_atom": null, "vibrational_entropy_J_per_K_mol_atoms": null, "isochoric_heat_capacity_J_per_K_mol_atoms": null}, "ground_state": {"method": "r²SCAN+rVV10", "program": "our DFT code", "energy_above_hull_meV_per_atom": 111, "magnetic_order": "antiferromagnetic"}, "notes_on_the_results": {"notes": ["For the interpolation, each force constant, apart from the dipoles' part, which is summed by Ewald's method, is shared among its pair's periodic images, with weights that fall as the seventh power of their distance, and the shares are then adjusted to meet Born and Huang's conditions of rotational invariance and zero stress. That leaves the modes at the superlattice's own wavevectors as they were calculated.", "There are imaginary modes at 8 of the 8 wavevectors that were calculated. The lowest calculated mode is 185i cm⁻¹ at q = (1, 0, 1/2). It has 73% of its kinetic energy on O and 27% on Se. O moves furthest. So the crystal would distort at 0 K, unless zero-point motion prevents it. Heat can make such a structure stable, which harmonic phonons can't show.", "The optical frequencies at Γ are without the shift of the longitudinal modes, which takes none above the highest.", "The sums over the modes don't count as values, since they need every mode to be real. With every imaginary mode, which is 4.2% of all, taken as a real one of the same size, the sums over the zone give a mean frequency of 436 cm⁻¹, a zero-point energy of 81.1 meV per atom, and at 298 K an entropy of 24.1 and a heat capacity of 17.3 J/(K·mol of atoms). The lowest gap in the spectrum runs from 304 to 384 cm⁻¹.", "The forces are those of its calculated antiferromagnetic order at 0 K.", "The dispersion's lines are in the reciprocal axes of the conventional cell, and run from Γ up to the wave that doubles the primitive cell. A point with * is interpolated, which is least sure for the lowest branches, and can make a real mode imaginary, or an imaginary one real. At ζ = 0 the longitudinal modes have their shift for that direction. The moments make some equivalent directions unlike. Each line is only one of those, and its indices don't say which.", "The remaining notes are on the crystal's structure and ground state.", "The crystal's relaxation moved far from the starting structure.", "The crystal's strongest bonds, judged by their lengths, formed layers before its relaxation, and now form a three-dimensional network."]}, "run_times": {"this_property": ["Our DFT code, r²SCAN+rVV10 single point, 178 runs (spin-polarised): from 17 s (24 atoms, 192 k-points) to 3.9 min (48 atoms, 96 k-points) on 16 vCPUs, summing to 5.2 h.", "Our DFT code, PBEsol single point, 2 runs (24 atoms, spin-polarised): 14 s (36 k-points) and 34 s (128 k-points) on 16 vCPUs (Intel Xeon).", "Our DFT code, PBEsol relaxation, 3 runs (24 atoms, spin-polarised): from 16 s (64 k-points, 5 steps) to 63 s (64 k-points, 13 steps) on 16 vCPUs (Intel Xeon), summing to 98 s.", "Our DFT code, PBEsol single point with band energies, 2 runs (24 atoms, 112 k-points, spin-polarised): 42 s (bands at 30 k-points) and 76 s (bands at 225 k-points) on 16 vCPUs (Intel Xeon).", "Our DFT code, PBEsol DFPT permittivity and Born charges with their ground state (24 atoms, 112 k-points, further k-points of its own for the field's response, spin-polarised): 2.6 min on 16 vCPUs (Intel Xeon).", "phonopy, phonon spectrum and thermal properties from given force constants (12 atoms): 5 s on 4 vCPUs (AMD EPYC).", "phonopy, phonon spectrum and thermal properties from given force constants (12 atoms): 61 s on 1 vCPU (Intel Xeon).", "phonopy, phonon density of states from given force constants (12 atoms): 24 s on 1 vCPU (Intel Xeon).", "phonopy, phonon dispersion from given force constants (12 atoms): 1 s on 1 vCPU (Intel Xeon).", "Together these used 85 vCPU-hours."]}}